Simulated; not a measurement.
{"formula": "Rb2Li4BiSb", "space_group": "Pmm2", "property": "Mössbauer parameters", "of": {"nucleus": "121Sb"}, "method": {"name": "r²SCAN+rVV10", "program": "dft", "known_error": "In our tests its isomer shifts missed 16 measured ones by 0.5 mm/s on average, and its quadrupole couplings missed 83 measured ones of various elements, three of them Sb's, by 10% in the median."}, "notes": ["The parameters are for atoms at rest. Velocities are for the γ ray of 37.13 keV. The coupling is eQVzz, for the ground level's tabulated quadrupole moment Q of −543 mb (Stone, IAEA, INDC(NDS)-0833, 2021).", "The isomer shift is against InSb, from the density at the nucleus by a straight line that is fitted to the measured shifts of 16 sites. In our tests that line put InSb itself at +0.47 mm/s, and not at zero. How well it ranks similar crystals hasn't been tested.", "Spin–orbit coupling is left out, which can move the gradients at and beside Bi and Sb. In our tests it moved some heavy elements' by next to nothing, and Bi's in Bi₂Se₃ by over half.", "The remaining notes are on the crystal's structure and ground state.", "Without spin–orbit coupling, the gap in r²SCAN+rVV10 of a compound of Pb, Bi or Po can be far wider than the real one, as it is in PbTe and Bi₂Te₃.", "With spin–orbit coupling a gap in r²SCAN+rVV10 is usually too narrow, so it needn't be nearer the real one than the gap without."], "structure": {"cell": {"a": 4.821, "b": 7.353, "c": 6.734}, "sites": [["Rb", "1a", 0, 0, 0], ["Rb", "1d", 0.5, 0.5, 0.2155], ["Li", "2g", 0, 0.1893, 0.5109], ["Li", "2h", 0.5, 0.3047, 0.6962], ["Bi", "1b", 0, 0.5, 0.7677], ["Sb", "1c", 0.5, 0, 0.4484]], "relaxed_in": "r²SCAN+rVV10", "starting_structure": "a calculated one from the Open Quantum Materials Database"}, "values": {"sites": {"Sb": {"isomer_shift_mm_per_s": 1.65, "quadrupole_coupling_mm_per_s": -2.89, "Vzz_1e21_V_per_m2": 6.59, "asymmetry": 0.33, "Vzz_axis": "along c"}}}, "ground_state": {"method": "r²SCAN+rVV10", "program": "dft", "energy_above_hull_meV_per_atom": 1, "magnetic_order": "none"}, "notes_on_the_results": {"notes": ["By Löwdin's projections, Sb's valence shell holds 1.68 s and 4.87 p electrons, of which the p orbital along the axis of Vzz holds 1.62 electrons, and the two across it 1.63 each on average. These counts move charge from anions to cations, so they compare only between sites with like neighbours, and to about 0.03 electron. In our tests an imbalance of under 0.2 electron followed the gradient poorly. In a few test crystals an s electron was worth about −19 mm/s of shift, and a p electron +1."]}, "run_times": {"this_property": ["r²SCAN+rVV10 single point with electric field gradients (8 atoms, 160 k-points): 32 s on 4 vCPUs (Intel Xeon).", "r²SCAN+rVV10 single point (8 atoms, 160 k-points): 35 s on 4 vCPUs (Intel Xeon).", "Together these used 4.5 vCPU-minutes."]}}